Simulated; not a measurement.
{"formula": "FeCoPd4", "space_group": "P4/mmm", "property": "optical response and colour of a metal", "method": {"name": "r²SCAN", "program": "dft", "known_error": "In our tests on 21 metals, its reflectance near 633 nm missed the measured one by 4 percentage points in the median, but by 19 to 28 in copper, TiN and AuAl₂, and in an earlier test by 38 in VN."}, "notes": ["The spectrum is that of independent particles, without local fields or spin–orbit coupling. The free electrons' damping isn't calculated, but taken as 0.1 eV. The transitions between bands are smeared by 0.1 eV, and their lifetimes, which would smooth peaks and dips, are left out.", "A reflectance is a flat surface's at normal incidence, and the colour is that of its mirror reflection in daylight. They and ε are means over polarisations. The film is free-standing and has that mean ε, and the sunlight is AM1.5G. The sphere is far smaller than the wavelength, and a value for a range is a mean over photon energy.", "These are the figures of the magnetic order that is given, and can change much with that order. The plasma energy and colour can be far off if the moments are false.", "The lowest plasmon is taken as the first energy at which ε₁ rises through zero with an ε₂ under 2, or under 5 if that zero is sharp. The strongest peak of energy loss can lie far higher. Over 8 eV ε₁ often grazes zero, so the plasmon can be many eV wide, and another zero could have counted. Its energy hasn't been tested against measurement.", "The remaining notes are on the crystal's structure and ground state.", "r²SCAN puts the magnetic metals Cr, Fe and Co too low in energy beside many of their compounds, so one that has been made can seem unstable, most of all where that element is among its competing phases.", "r²SCAN can give a metal moments that are too large, or that the real one lacks, and can choose the wrong order."], "values": {"unscreened_plasma_energy_of_free_electrons_eV": 6.5, "least_unscreened_plasma_energy_over_polarisations_eV": 5.61, "polarisation_of_plasmon_and_onset": "across c", "lowest_plasmon_eV": 8.31, "interband_onset_eV": null, "reflectance_percent": {"450 nm": 61, "550 nm": 66, "633 nm": 67, "650 nm": 67}, "permittivity_at_633_nm": {"ε1": -12, "ε2": 24}, "interband_ε2": {"0.5 eV": 59, "0.75 eV": 37, "1 eV": 31, "1.25 eV": 32, "1.5 eV": 26, "2 eV": 22, "3 eV": 13, "5 eV": 5.2}, "plasmonic_quality_−ε1/ε2_at_633_nm": 0.51, "colour_CIELAB": {"L*": 85, "a*": -1, "b*": 4, "C*": 4}, "sunlight_absorbed_by_an_opaque_piece_percent": 31, "daylight_through_a_10_nm_film_percent": 20, "width_of_hyperbolic_range_eV": 0.0, "absorption_of_a_small_sphere_in_water_um2_per_um3": {"400 to 700 nm": 15, "700 to 1350 nm": 4.1}, "mean_interband_ε2_from_800_to_2500_nm": 35}, "structure": {"cell": {"a": 2.724, "c": 11.3}, "sites": [["Fe", "1a", 0, 0, 0], ["Co", "1d", 0.5, 0.5, 0.5], ["Pd", "2g", 0, 0, 0.3427], ["Pd", "2h", 0.5, 0.5, 0.1591]], "relaxed_in": "r²SCAN", "starting_structure": "a calculated one from the Alexandria database"}, "ground_state": {"method": "r²SCAN", "program": "dft", "energy_above_hull_meV_per_atom": 30, "magnetic_order": "ferromagnetic"}, "notes_on_the_results": {"notes": ["The free electrons' plasma energy is 6.50 eV (6.9 across c and 5.6 along c). The plasmon is given for light polarised across c, where the crystal conducts best. With the transitions between bands, the lowest plasmon lies at 8.31 eV, where that polarisation's ε₁ rises through zero and ε₂, with the free electrons' part, is 1.9.", "For light polarised across c, the ε₂ of the transitions between bands is already over 1 at 0.3 eV, the lowest energy that is looked at, so no onset is given. A clear window, in which it stays under 1 just above the plasmon, is looked for only where the plasmon lies under 5 eV.", "The absorption of a small sphere of it in water has no strong, clear peak between 0.5 and 5 eV, but rises to 102 μm² per μm³ by 5 eV. The sphere's plasmon needs ε₁ near −3.5 and a small ε₂."]}, "run_times": {"this_property": ["r²SCAN single point with independent-particle optics (6 atoms, 1,296 k-points, 324-point k-mesh for the optics, 116 bands, k·p interpolation between the k-points, spin-polarised): 2.3 min on 4 vCPUs (AMD EPYC)."]}}